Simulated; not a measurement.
{"fragment": "SiH3N(CH3)2", "formula": "SiC2H9N", "covered_by": "CO*, 12 in the cell, or 9.6 a nm²", "face": "tetragonal WSi₂(112)", "about": "Part of a network of reactions for the thermal atomic layer deposition of WSi2 on itself. The slab was cut from the crystal at rev-vdW-DF2's lattice (a = 3.226, c = 7.858 Å), and is 8.4 Å thick, with its lowest 57% of atoms held and Si outermost. In rev-vdW-DF2 it had the lowest surface energy of 19 endings of 9 low-index faces that aren't polar, each in its smallest cell, at chemical potentials midway between those of the film's equilibria with its two neighbouring solids. In rev-vdW-DF2's tests of this slab with Cl, CO and an adatom, a finer k-mesh than the energies' moved an energy of adsorption by up to 0.005 eV (0.3%), a wider cell (where the site was the same) by 0.04 eV (2.4%), and more held layers by 0.09 eV (5.5%), where the percentages are of those energies' mean size. Its outer atoms shift off their symmetric places, in patterns that lie within 0.02 eV a cell of one another. The film is taken to be this form of the crystal, though it may grow in another, or be amorphous.", "method": "Plane-wave PAW DFT in our DFT code. rev-vdW-DF2 made the structures and vibrations, from starts that learned potentials proposed, and r²SCAN+rVV10, optB88-vdW and RPBE are single points on those structures. optB88-vdW is close kin to rev-vdW-DF2, so their agreement shows little. RPBE has no dispersion, so it binds large fragments too weakly, to the slab and to each other. A star marks what is adsorbed. Energies are electronic, with no zero-point energy unless they say so. PET-MAD ran with D3 dispersion. The slab is W24Si60, with its lowest 48 atoms held, in a cell of 1.24 nm² by 30 Å, with a dipole correction. Its k-mesh is 2×2 shifted for structures and 3×3 for energies, which are extrapolated from a Gaussian smearing of 0.2 eV. Each energy had a search for lower electronic states. rev-vdW-DF2's also tested for a magnet, and the other methods have spin only where it found one. In a bond or a structure the slab's atoms are marked (s) and the layer's (l), and z is from the slab's highest atom under the layer alone. Atoms count as bonded within 1.22 times the sum of their covalent radii plus 0.1 Å, and hollows of different stacking aren't told apart. Wavenumbers are with the slab held still, so by the reduced mass the stretch of a bond to one of its atoms is too low, by up to about half where that atom is much the lighter. The layer is held still too, so the stretch of a heavy atom's bond to one of its light atoms can be several times too low. The layer's copies are spectators, and whatever the equation names is added to them. Every structure has that same count, which stay whole on the slab but are arranged anew, and its energy is taken against the layer alone, as its own search arranged it, which needn't be the lowest way. What is added can squeeze the spectators into the rest of a small cell, which can cost more than on a wide face at this coverage. Only a metal atom that is added, bare or in a complex, may bond to spectators, and not if one of its ligands is their like. Any other bond to one counts as another species, and so as another step. Whether such a layer would form, or last at a process's temperature, isn't tested here.", "the_layer_alone_in_rev-vdW-DF2": {"copies_by_their_bonds": {"C to 2 Si": 5, "C to 1 W": 3, "C to 1 Si and 1 W": 3, "C to 1 Si": 1}, "it_rebuilds_the_face": "It moves atoms of the slab by up to about 1.7 Å."}, "known_errors": ["Against 9 binding energies of H, O and small molecules on Ru, Rh and Ir, derived from measurements, the mean absolute error was 0.33 eV (29% of the mean size) in rev-vdW-DF2, 0.49 (43%) in r²SCAN+rVV10, 0.33 (29%) in optB88-vdW and 0.29 (25%) in RPBE. In rev-vdW-DF2, all of them were too strong. RPBE's error is mostly that of NH₃ and two alkanes, which it binds too weakly or not at all. In rev-vdW-DF2, 7 differences between them of over 0.2 eV (0.61 on average) were 25% off, and 100% had the right sign. So rev-vdW-DF2 missed our pass mark (0.2 eV and 25%, with differences under 50% off and 85% right in sign). Trends between faces are barely tested. No measured case had a halogen, a precursor or a large ligand, or was on Mo or a compound.", "That check is of clean faces. Among spectators only two values were checked, water's binding among O on Ru and CO's barrier to burning among O on Rh (with 0.44 of a layer, against the measured 0.5), and the mean absolute error was 0.18 eV (20% of the mean size) in rev-vdW-DF2, 0.33 (37%) in r²SCAN+rVV10, 0.18 (21%) in optB88-vdW and 0.27 (30%) in RPBE. These are too few for a pass.", "A lower arrangement may exist. A fragment that is no step's reactant has seldom had such a start.", "Of 161 random states and tops on covered faces, a search twice as long from another seed found one lower by over 0.1 eV for 29 (18%), by 1.12 eV at most, and only a higher one for 25. It found one for 1 of the 2 that had none.", "In 14 random cases with no spin in the narrower cells, VASP's r²SCAN+rVV10 gave the saddles' heights over their two ends within 0.008 eV of this program's on average (1.0% of their mean size), and 0.04 eV at worst."], "search": "The learned potential PET-MAD relaxed 112 starts, and then 64 changes to the lowest. The starts brought the free molecule down onto the layer or into a hole in it, or took its poses from the clean face, so a lower form may lie behind a barrier. Some were set aside, as two spectators came within bonding distance (41 starts); one of the slab's atoms left its site (20 starts); it bonded to a spectator (2 starts). Another learned potential relaxed the lowest again. DFT relaxed 5 of the proposed structures.", "reaction": "SiH3N(CH3)2(g) → SiH3N(CH3)2*", "its_energy_eV": {"covered": {"rev-vdW-DF2": -0.53, "r²SCAN+rVV10": -0.52, "optB88-vdW": -0.65, "RPBE": 0.12, "range": "0.77 eV, 169% of their mean size (0.13 eV without RPBE)", "signs": "differ, but only by RPBE's"}, "clean": {"rev-vdW-DF2": -1.31, "r²SCAN+rVV10": -1.43, "optB88-vdW": -1.33, "RPBE": -0.24}}, "rise_from_the_clean_face_eV": {"rev-vdW-DF2": 0.78, "r²SCAN+rVV10": 0.9, "optB88-vdW": 0.68, "RPBE": 0.36, "range": "0.54 eV, 79% of their mean size (0.22 eV without RPBE)", "signs": "agree"}, "in_rev-vdW-DF2": {"bonded": "H to 1 Si", "bonded_on_the_clean_face": "N to 1 Si", "bonds_to_the_slab_Å": {"H11–Si(s)": [1.62]}, "own_bonds_Å": {"C1–N5": 1.47, "N5–C6": 1.46, "N5–Si10": 1.68, "Si10–H11": 1.68, "Si10–H12": 1.48, "Si10–H13": 1.48}, "bader_charge_e": 0.17, "bader_charges_e": {"C1": 0.34, "N5": -1.47, "C6": 0.34, "Si10": 2.69}, "work_function_eV": {"the_layer_alone": 5.77, "with_it": 4.56}, "wavenumbers_cm-1": "44 47 69 92 114 132 193 202 278 301 360 483 656 679 707 758 888 1000 1002 1049 1080 1132 1155 1293 1402 1421 1427 1433 1451 1476 1676 2214 2250 2928 2930 2994 3001 3031 3037", "to_the_nearest_spectators_Å": ["H3–O(l) 2.46", "H2–O(l) 2.92", "H3–O(l) 3.01"], "structure_Å": "C1 0.00 0.00 4.13; H2 0.84 -0.60 3.75; H3 -0.10 0.90 3.50; H4 0.23 0.31 5.17; N5 -1.24 -0.78 4.13; C6 -2.41 -0.05 4.62; H7 -2.24 0.25 5.67; H8 -2.60 0.85 4.02; H9 -3.31 -0.69 4.58; Si10 -1.38 -2.26 3.34; H11 -1.90 -2.04 1.76; H12 -0.08 -2.94 3.16; H13 -2.55 -3.05 3.78; Si(s) -1.39 -2.38 0.26; O(l) -1.73 1.93 1.98; O(l) 2.68 -2.33 2.28; O(l) 1.93 2.04 1.60"}, "doubts": ["Some of these results are doubtful; see the notes after them."], "notes_on_the_results": {"doubts": ["SiH3N(CH3)2*, with the layer, moves an atom of the slab by about 1.57 Å, so it doesn't simply lie on the face as that was cut.", "In rev-vdW-DF2 1 of 5 starts of SiH3N(CH3)2* didn't stay as they were. The lowest of those moved an atom of the surface by 2.5 Å, 0.54 eV above the given state.", "The layer itself may not last. In rev-vdW-DF2 a structure of it in which one of the slab's atoms left its site lay 1.03 eV lower, and was set aside."]}, "run_times": ["a search for a fragment's layers with the learned potential PET-MAD (140 atoms): 8,206 s on 16 vCPUs (AMD EPYC).", "anneals by molecular dynamics, and relaxations with a learned potential, and not DFT (108 atoms): 87 s on one shared H100.", "relaxations with a learned potential, and not DFT, 2 runs (108 to 121 atoms): 2 to 3 s each on one shared H100.", "rev-vdW-DF2 relaxation of a slab in our DFT code, 10 runs (108 to 121 atoms): 245 to 1,383 s each on 16 vCPUs (AMD EPYC, Intel Xeon).", "rev-vdW-DF2 single point on a slab in our DFT code, with a search for lower electronic states, 6 runs (108 to 121 atoms): 22 to 938 s each on 16 vCPUs (AMD EPYC, Intel Xeon).", "a search for a fragment's poses with the learned potential PET-MAD (97 atoms): 691 s on 16 vCPUs (Intel Xeon).", "a search for a fragment's poses among spectators with the learned potential PET-MAD (121 atoms): 1,670 s on 16 vCPUs (Intel Xeon).", "r²SCAN+rVV10 single point on a slab in our DFT code, with a search for lower electronic states, 3 runs (108 to 121 atoms): 160 to 544 s each on 16 vCPUs (AMD EPYC, Intel Xeon).", "optB88-vdW single point on a slab in our DFT code, with a search for lower electronic states, 3 runs (108 to 121 atoms): 91 to 113 s each on 16 vCPUs (Intel Xeon).", "RPBE single point on a slab in our DFT code, with a search for lower electronic states, 3 runs (108 to 121 atoms): 67 to 168 s each on 16 vCPUs (Intel Xeon).", "rev-vdW-DF2 force constants of an adsorbate by finite differences in our DFT code, 3 runs (121 atoms): 727 to 2,389 s each on 16 vCPUs (Intel Xeon)."]}